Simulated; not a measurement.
{"property": "capture of carriers at a defect's level", "host": "wurtzite GaN", "formula": "GaN", "space_group": "P6_3mc", "defect": "As on a site of N next to Li on a site of Ga", "symbol": "As_N–Li_Ga", "level": "(+1/0)", "series": ["Capture at the levels of As_N–Li_Ga in wurtzite GaN", "Capture at the (+1/0) level of As_N in wurtzite GaN, alone and with a neighbouring defect", "Capture at the (+1/0) level of Li_Ga in wurtzite GaN, alone and with a neighbouring defect"], "method": "Every value is calculated by DFT, and not measured, in our plane-wave PAW DFT code. Each is under its method's name: the screened hybrid HSE06; DD-r²SCAN, which is r²SCAN with a share of 1/ε∞ = 0.184 of unscreened exact exchange; the middle-range hybrid HISS; or plain r²SCAN, whose gap is too narrow. The cell has 156 sites, on r²SCAN's lattice, with one mean-value k-point and smooth cutoffs centred on 480 eV (HSE06 and HISS) and 510 eV (DD-r²SCAN and r²SCAN). Each charge's start came from a search of many sites, shapes and spins in r²SCAN and HSE06, on an earlier build. HSE06 relaxed those starts. To find two states that a downhill path joins, one charge's structure is then given the other charge and relaxed. Each method relaxed both states at those spins, and followed each along the line through the minima, with closed shells kept unpolarised. Lower electronic states were searched for at both minima's structures, and not at the other points. The points take a looser SCF tolerance than the default, which moved a test's energy by under 0.2 meV. Where the carrier leaves its orbital on the defect, the difference of the two curves is extended as a straight line. Levels have Kumagai and Oba's correction (Phys. Rev. B 89, 195205), and count from that method's own band edges. The ions beyond the cell are added, as a second vibration that a point charge displaces, to the relaxation energies, Huang–Rhys factors, light, barriers and cross-sections. Cross-sections follow Alkauskas, Yan and Van de Walle (Phys. Rev. B 90, 075202), on each method's anharmonic curves. All take HSE06's electron–phonon coupling with the bands within 26 meV of the edge, uncorrected for the cell's charge, and a point charge's Sommerfeld factor at HSE06's harmonic mean mass. That analysis is by our own code. There is no spin–orbit coupling, dispersion term, vibrational entropy or narrowing of the gap by vibrations.", "lab_check": {"result": "This kind missed most of the marks that were set before it was compared with measurements. Only its levels passed. The figures are HSE06's, mostly for Si, Ge and GaN, and no gate oxide or silicon nitride was checked.", "levels": "Passed in HSE06 and DD-r²SCAN, and missed in the other two. 55 of 57 were found, and missed by 0.13 eV on average (10% of the gap), and by up to 0.67. DD-r²SCAN's missed by 0.13, HISS's by 0.18 and r²SCAN's by 0.28. Differences within a host missed by 0.14 eV, which is 90% of their mean size, though those over 0.2 eV had the right sign in 93% of pairs. The only three in oxides (Ga₂O₃ and ZnO) were all about 0.4 eV too shallow (34 to 71% of their depth). HSE06's gaps of GaN and AlN are 8% too narrow, and the other hybrids' 5 to 16% too wide. Oxides' gaps may be further off.", "relaxation_energies": "Missed. 20 were too large by 0.17 eV on average (53% of the measured mean), as an offset and not a factor, and the other hybrids' were larger still. In GaN about 0.07 eV of that comes from how the measured ones are defined. Changes within a host were good to 28%, and those over 0.1 eV had the right sign in 96% of pairs. Ten phonon energies were 37% too low, largely as they leave out the ions beyond the cell.", "light": "Missed. All 16 energies were too low, by 0.45 eV on average (17%; DD-r²SCAN's missed by 12% and HISS's by 11%) and by up to 1.3 in ZnO, though changes over 0.2 eV within a host all had the right sign. Ten widths in GaN were within 11% on average, but their order was unreliable.", "cross_sections": "Missed badly. 30 of 44 got a value. The 16 that release under three times their relaxation energy were off by a median factor of 10, and by up to 10⁵. The other 14 were off by a median factor of about 6,000, and by up to 10¹⁰ or more, nearly all too low, as were all 7 at attractive centres.", "barriers": "Missed. The cross-sections' own had a value for only 11, which missed by 0.02 eV on average, or as much as their size. Of the 16 classical barriers on the curves, 8 were under 0.1 eV, and the rest were 0.12 to 2.3 eV. So a high barrier or a small cross-section here doesn't show that the real capture is slow."}, "known_error": "A random sample, of 69 levels of 25 defects, was repeated in HSE06 in a cell about twice as large, at one k-point. In gaps over 2 eV the levels moved by 0.3% of the gap on average, the relaxation energies by 1.5% of their mean and the barriers by 5% of theirs. In narrower gaps those were 1.3%, 7% and 27%, the last mostly in a few cases. Cross-sections typically moved under twofold, but at worst by over 10⁵ (in Ge). By the later, fuller set of those repeats, about one in nine distances between the minima, and one in seven Huang–Rhys factors, moved by 10% or more. Searching 26 crossings in all coordinates changed their barriers by about 20% of their mean, and lowered 5 by over 0.1 eV. In a small cell, VASP's HSE06 repeated 172 sums of the two relaxation energies to 0.3% of their mean in the wider gaps, and to 0.5% in the narrower. In one more it ended in another electronic state, and was 55% higher. A barrier that rests on an extended curve is rough. Searching 61 defects again, with three times the random moves, found a lower state at 7 of their 183 stable charges (4%).", "definitions": "Q is the mass-weighted distance along the straight line from the higher charge's minimum (x = 0) to the lower's (x = 1). A charge's relaxation energy is its energy at the other's structure above its own minimum. Its phonon energy is from the cell's curvature along Q about that minimum, and its Huang–Rhys factor counts the phonons in its relaxation. A barrier on the curves is the least classical energy at which the two states meet, with the carrier at its band's edge. Tunnelling or a crossing off the line can make a real activation energy far lower, and a repulsive centre's field adds to it. Marcus's is (released − λ)²/4λ, for the mean relaxation energy λ, where the two are within twofold. A capture is inverted if it releases more than the final charge's relaxation energy. Light's energies are vertical ones, between the level and that band's edge. They're given where they lie in the gap and both charges keep the carrier on the defect, and don't show that it glows. A width is at half height, for a Gaussian. It takes one vibration along the line for all those in the cell, and so is narrower than they would give wherever soft and stiff ones both take part. A cross-section is for direct capture by many phonons alone, into one final structure, and is the coefficient over √(3kT/m), with the density-of-states mass. It leaves out capture through excited or hydrogen-like states, other vibrations, Auger capture and light, so a real one can be far larger. The carrier is taken to be in its band, though many oxides trap holes by themselves. A host's atom between the sites, with an empty site beside it, has sometimes just swung aside by about 1 Å, with its bonds whole. A small v is a vacancy.", "notes_with_values_in_HSE06_unless_they_name_another_method": ["Some of these results are doubtful; see the notes after them."], "band_gap_eV": {"HSE06": 3.21, "DD-r²SCAN": 3.69, "HISS": 4.06, "r²SCAN": 2.36}, "level_above_valence_band_eV": {"HSE06": 1.12, "DD-r²SCAN": 1.31, "HISS": 1.42, "r²SCAN": 0.45}, "distance_between_the_minima_u½Å": {"HSE06": 3.11, "DD-r²SCAN": 3.15, "HISS": 3.2, "r²SCAN": 4.78}, "longest_move_of_an_atom_Å": {"HSE06": 0.25, "DD-r²SCAN": 0.26, "HISS": 0.25, "r²SCAN": 0.47}, "part_of_each_relaxation_energy_from_ions_beyond_the_cell_eV": 0.14, "states": [{"charge": 1, "net_spin_μB": 1, "structure_in_HSE06": "One As lies 0.92 Å from a 4-fold site of N, with 1 N at 2.00 Å, 1 Li at 2.32 Å and 2 Ga at 2.41 to 2.45 Å. One Li lies between the sites, with 3 N at 1.89 to 2.06 Å, 1 As at 2.32 Å and 3 Ga at 2.41 to 2.57 Å. A 4-fold site of Ga is empty, 1.15 Å from the As and 1.18 Å from the Li. Those two atoms are 2.32 Å apart.", "relaxation_is_a_rough_one_from_an_extended_curve_in": "r²SCAN", "relaxation_energy_eV": {"HSE06": 0.66, "DD-r²SCAN": 0.68, "HISS": 0.77, "r²SCAN": 0.58}, "phonon_energy_meV": {"HSE06": 22, "DD-r²SCAN": 22, "HISS": 23, "r²SCAN": 26}, "Huang_Rhys_factor": {"HSE06": 25.0, "DD-r²SCAN": 26.0, "HISS": 29.0, "r²SCAN": 18.0}}, {"charge": 0, "net_spin_μB": 0, "structure_in_HSE06": "One As lies 0.67 Å from a 4-fold site of N, with 1 N at 2.17 Å, 1 Li at 2.31 Å and 3 Ga at 2.34 to 2.56 Å. One Li lies 0.94 Å from a 4-fold site of Ga, with 3 N at 1.88 to 1.98 Å, 1 As at 2.31 Å and 3 Ga at 2.53 to 2.63 Å. Those two atoms are 2.31 Å apart.", "relaxation_energy_eV": {"HSE06": 0.77, "DD-r²SCAN": 0.79, "HISS": 0.85, "r²SCAN": 0.83}, "phonon_energy_meV": {"HSE06": 24, "DD-r²SCAN": 24, "HISS": 25, "r²SCAN": 24}, "Huang_Rhys_factor": {"HSE06": 27.0, "DD-r²SCAN": 28.0, "HISS": 29.0, "r²SCAN": 30.0}}], "electron_capture": {"reaction": "As_N–Li_Ga(+1) + e⁻ → As_N–Li_Ga(0)", "centre": "attractive", "energy_released_eV": {"HSE06": 2.09, "DD-r²SCAN": 2.38, "HISS": 2.64, "r²SCAN": 1.91}, "Marcus's_barrier_eV": {"HSE06": 0.66, "DD-r²SCAN": 0.91, "HISS": 1.03, "r²SCAN": 0.52}, "emitted_light_eV": {"HSE06": 1.32, "DD-r²SCAN": 1.58, "HISS": 1.79, "r²SCAN": 1.09}, "its_width_at_0_K_eV": {"HSE06": 0.39, "DD-r²SCAN": 0.4, "HISS": 0.4, "r²SCAN": 0.33}, "absorbed_light_that_frees_the_carrier_eV": {"HSE06": 2.75, "DD-r²SCAN": 3.06, "HISS": 3.41}, "doubts_on_the_cross_section": "With the coupling at As_N–Li_Ga(+1) instead, HSE06 gives 7.6e-22 cm². An attractive centre often captures much faster through its hydrogen-like states.", "direct_multiphonon_cross_section_at_300_K_cm²": {"HSE06": 4.4e-23, "DD-r²SCAN": "under 1e-24", "HISS": "under 1e-24"}, "in_HSE06": {"coupling_eV_per_u½Å": 0.0005, "coupling_taken_at": "As_N–Li_Ga(0)", "Sommerfeld_factor_at_300_K": 7.4, "coefficient_at_300_K_cm³_per_s": 1.1e-15, "cross_section_cm²": {"150 K": 4.1e-24, "450 K": 3.7e-22}, "its_activation_energy_near_300_K_eV": 0.12}}, "hole_capture": {"reaction": "As_N–Li_Ga(0) + h⁺ → As_N–Li_Ga(+1)", "centre": "neutral", "energy_released_eV": {"HSE06": 1.12, "DD-r²SCAN": 1.31, "HISS": 1.42, "r²SCAN": 0.45}, "barrier_rests_on_an_extended_curve_in": "HISS and r²SCAN", "barrier_on_the_curves_eV": {"r²SCAN": 0.02}, "Marcus's_barrier_eV": {"HSE06": 0.06, "DD-r²SCAN": 0.11, "HISS": 0.12, "r²SCAN": 0.02}, "emitted_light_eV": {"HSE06": 0.46, "DD-r²SCAN": 0.63, "HISS": 0.65}, "its_width_at_0_K_eV": {"HSE06": 0.35, "DD-r²SCAN": 0.35, "HISS": 0.37}, "absorbed_light_that_frees_the_carrier_eV": {"HSE06": 1.89, "DD-r²SCAN": 2.11, "HISS": 2.27, "r²SCAN": 1.28}, "direct_multiphonon_cross_section_at_300_K_cm²": {"HSE06": 1.9e-15, "DD-r²SCAN": 2.1e-16, "HISS": 4.2e-16}, "its_range_among_the_hybrids_in_decades": 1.0, "in_HSE06": {"coupling_eV_per_u½Å": 0.027, "coupling_taken_at": "As_N–Li_Ga(+1)", "Sommerfeld_factor_at_300_K": 1.0, "coefficient_at_300_K_cm³_per_s": 1.9e-08, "cross_section_cm²": {"150 K": 1.5e-15, "450 K": 2.5e-15}, "its_activation_energy_near_300_K_eV": 0.02}}, "agreement_between_methods": {"the_level_lies": {"in the gap's lower half": "HSE06, DD-r²SCAN, HISS and r²SCAN"}, "the_lower_barrier_on_the_curves_is": {"the hole's": "HSE06, DD-r²SCAN, HISS and r²SCAN"}, "the_electron's_capture_is": {"inverted": "HSE06, DD-r²SCAN, HISS and r²SCAN"}, "the_hole's_capture_is": {"inverted": "HSE06, DD-r²SCAN and HISS", "not inverted": "r²SCAN"}, "range_of_λ_among_the_hybrids_as_percent_of_its_mean": 12}, "atoms_in_HSE06": {"orbital_that_takes_the_carrier": "By Löwdin's projections at x = 0.5 and one k-point, which can make like atoms differ, it has 36% on As1 (mostly p), 13% on N2 (mostly p), 8% on N3 (mostly p) and 6% on Ga5 (mostly p), and 5% on the half of the atoms that is furthest from the defect.", "bonds_and_near_distances_that_change_most_Å_from_+1_to_0": ["Ga5–As1 2.895 → 2.560", "N1–As1 2.001 → 2.171", "Ga2–Li1 2.411 → 2.532", "Ga4–Li1 2.513 → 2.634", "Ga3–As1 2.454 → 2.343", "N1–Li1 2.062 → 1.983"], "columns": "atom | place at x = 0, in Å from the defect's middle | move to x = 1, in Å | moments at x = 0 and 1, in μB | Bader charges likewise", "nearest_atoms": ["As1 | -0.74 -0.73 -0.50 | -0.23 -0.06 -0.09 | 0.38 0.00 | -0.04 -0.39", "Li1 | 0.79 0.69 0.51 | -0.23 -0.09 -0.07 | 0.01 0.00 | 0.85 0.85", "N1 | 1.24 -0.93 -0.68 | -0.04 0.02 0.01 | 0.01 0.00 | -1.56 -1.53", "N2 | -0.05 0.03 2.06 | 0.02 0.02 0.07 | 0.15 0.00 | -1.66 -1.74", "N3 | 0.00 1.99 -0.68 | 0.00 0.04 -0.01 | 0.08 0.00 | -1.69 -1.72", "Ga1 | -1.56 -2.91 0.12 | -0.01 -0.03 -0.03 | 0.03 0.00 | 1.48 1.47", "Ga2 | 1.55 2.91 -0.05 | -0.01 -0.02 0.02 | 0.01 0.00 | 1.65 1.66", "Ga3 | -1.56 -0.82 -2.81 | 0.00 -0.05 -0.04 | 0.06 0.00 | 1.49 1.49", "Ga4 | 3.16 0.06 -0.01 | -0.06 0.00 0.01 | 0.01 0.00 | 1.63 1.63", "Ga5 | -3.42 0.20 0.10 | 0.18 -0.02 -0.01 | 0.04 0.00 | 1.57 1.52"]}, "curves_in_HSE06": {"columns": "x | Q in u½Å | the cell's energy in eV above its own minimum, of As_N–Li_Ga(+1) | of As_N–Li_Ga(0). Brackets mark a point that the curve leaves out, as one charge's electrons are changing their state there or before it, and a dash one that wasn't obtained.", "points": ["-2.05 | -6.37 | 2.602 | (5.182)", "-1.52 | -4.73 | 1.408 | 3.681", "-1.02 | -3.16 | 0.612 | 2.424", "-0.51 | -1.58 | 0.149 | 1.390", "0.00 | 0.00 | 0.000 | 0.627", "0.25 | 0.78 | 0.034 | 0.358", "0.50 | 1.55 | 0.133 | 0.162", "0.75 | 2.33 | 0.295 | 0.041", "1.00 | 3.11 | 0.517 | 0.000", "1.46 | 4.55 | 1.077 | 0.153", "1.91 | 5.93 | (1.765) | 0.622", "2.33 | 7.26 | – | 1.424", "2.76 | 8.58 | – | 2.622"]}, "host_crystal": {"primitive_cell_Å": ["3.1839 0.0000 0.0000", "-1.5920 2.7574 0.0000", "0.0000 0.0000 5.1846"], "supercell_matrix": [[3, -1, 1], [-2, -3, 2], [1, -2, -2]], "nearest_image_Å": 12.6, "means_over_directions_in_r²SCAN": {"optical_permittivity": 5.43, "static_permittivity": 9.95, "mean_longitudinal_optical_phonon_meV": 91}, "masses_of_one_band_and_valley_in_HSE06": {"electron": {"density_of_states": 0.2, "harmonic_mean": 0.2}, "hole": {"density_of_states": 1.4, "harmonic_mean": 0.51}}}, "notes_on_the_results": {"notes_with_values_in_HSE06_unless_they_name_another_method": ["In As_N–Li_Ga(+1), Li has left its site.", "The search for starts, in HSE06 or r²SCAN, met a state well under its own lowest As_N–Li_Ga(+1), at this charge or another, in which the host had rearranged further or another defect had formed. That state wasn't taken as a start.", "In r²SCAN an atom ended over 0.25 Å from its start, so the values are for another structure than HSE06's."]}, "run_times": ["HSE06 relaxation and search for lower electronic states in our DFT code, 3 runs (156 atoms): 24 to 35 s each on one H100.", "HSE06 in our DFT code: both charges' relaxations, the points of both curves, and the searches for lower electronic states (156 atoms): 218 s on one H100.", "HSE06 relaxation of the perfect supercell, and band edges in the primitive cell, in our DFT code (156 atoms): 19 s on one H200.", "HSE06 electron–phonon couplings with the band edges in our DFT code (156 atoms): 123 s on one H100.", "DD-r²SCAN in our DFT code: both charges' relaxations, the points of both curves, and the searches for lower electronic states (156 atoms): 231 s on one H100.", "DD-r²SCAN relaxation of the perfect supercell, and band edges in the primitive cell, in our DFT code (156 atoms): 17 s on one H200.", "HISS in our DFT code: both charges' relaxations, the points of both curves, and the searches for lower electronic states (156 atoms): 235 s on one H100.", "HISS relaxation of the perfect supercell, and band edges in the primitive cell, in our DFT code (156 atoms): 28 s on one H200.", "r²SCAN in our DFT code: both charges' relaxations, the points of both curves, and the searches for lower electronic states (156 atoms): 1,117 s on 32 vCPUs (Intel Xeon 6975P-C).", "r²SCAN relaxation of the perfect supercell, and band edges in the primitive cell, in our DFT code (156 atoms): 12 s on one H200."]}